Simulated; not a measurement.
{"film": "amorphous Ga₂O₃", "defect": "one H in an oxygen vacancy", "series": "Single H atoms in oxygen vacancies in amorphous Ga₂O₃, from site to site", "method": "Plane-wave PAW DFT in our DFT code, at the one k-point (¼, ¼, ¼) and at the film's own fixed lattice. r²SCAN found the structures, with the middle of a smooth cutoff at 330 eV in the searches and then at 540 eV. HSE06, DD-PBE0 and HISS are single points at those structures, at 510 eV. DD-PBE0 has 1/ε∞ = 0.307 of exact exchange, by the film's calculated ε∞, and HISS is a double range-separated hybrid. An even number of electrons was relaxed without spin, and then tested for a lower magnetic state in r²SCAN, but in the hybrids only at saddles with a narrow gap. \"HSE06, relaxed\" is no single point, but has each structure converged again in HSE06. At each charge DFT relaxed starting structures about the site, and for a full shell that stayed there a learned potential proposed more. The lowest form at the site was taken, which needn't be the lowest in the cell. Where hops were searched, it then settled, step by step, into any lower minimum that it reaches with its electrons kept, either over less than 0.2 eV or, if that minimum is no hop away, by a way no higher than its lowest hop. Values are for the settled form unless they say otherwise. Only forms with the H on metal were searched, and a hydroxyl beside trapped electrons may lie lower. Further electrons count as the defect's if a metal within 4.2 Å of the H has a good share of them, so their trap may be a new bond beside it. Some starts at −1 moved metals or an O by 1 to 3 Å to make room for one, and how fast such a form arises is unknown. The learned potential followed up only the first round of those starts, and only where that gave a new or lower form. A formation energy has the Fermi level at the conduction edge, counts O from ½O₂ and H from ½H₂ at rest, and has Kumagai and Oba's correction for a charge's images. A level (q/q′) is the Fermi level at which those charges tie. Levels are counted from the same method's conduction edge in the perfect cell, with its atoms at rest, so a negative one is in the gap and a positive one in the band. That edge is at Γ, from a 2×2×2 mesh. Electrons that spread over more than a quarter of the atoms are the band's, and give no value. Atoms' shares and charges, lengths and harmonic wavenumbers are r²SCAN's. A free energy adds the ideal gas and three modes for each atom that comes or goes, and no other change in the film's vibrations or edges. To see whether the glass itself had relaxed, each full shell's form was undone, with any missing O put back in the best of up to 25 holes. A form one hop away wasn't, and may include such a gain. It's the end of one of the lowest few hops, and others may end lower. In, Ga and Zn count as bonded to O within 2.65, 2.35 and 2.5 Å, and to H within 2.45, 2.2 and 2.25. A bond to O is broken or made if it passes that by 0.15 Å on both sides. Coordinates are in Å from the O, the vacant site, the H or the middle of two H.", "film's_making": "The film is modelled by 8 cubic, periodic and stoichiometric cells of 180 atoms, with no surface and no hydrogen of their own. A learned potential cooled each from a melt, at 10 K/ps from 1,900 to 700 K, at no pressure. r²SCAN relaxed the cells to zero pressure, though a cube keeps a shear stress of about 1 GPa, and aged them: it put a vacancy (neutral, and +2) or a proton at each O, or a hydride beside each metal atom, relaxed, undid that and relaxed again, and kept any form that was over 0.04 eV lower with no O–O or metal–metal bond. A wider search can still find lower ones. A sputtered or ALD film isn't made so, and its structure may differ.", "known_errors": "At 34 sites r²SCAN's search was repeated with twice the effort and another seed. Of their 60 forms, 49 kept their energy within 0.05 eV. Seven came out lower, by up to 0.4 eV (about 30% of r²SCAN's gap), and four higher, by up to 0.75. Forms in five compositions were relaxed again in cells eight times as large, in r²SCAN at the lower cutoff and with no new search. Some bare vacancies then gave their electrons to the band, and fell by 0.4 to 1.5 eV (30% of r²SCAN's gap or more), so the small cell can hold forms that a film wouldn't. They were all three neutral ones whose filled level lay within 0.3 eV of the conduction edge, three of 13 from there to 0.7, and seven of nine at +1 within 0.6, but none of 13 deeper forms. With electrons kept at the defect, 39 levels moved by 0.05 eV (root mean square; 4% of that gap), and 81 formation energies by 0.06, but 20 others, in which more than five atoms move over 0.5 Å, by 0.18 (15%). At the same structures, 16 r²SCAN levels differed in VASP by 0.04 eV, and 40 formation energies by 0.07 (root mean squares; 3 and 5% of the gap). From each method's conduction edge, 29 levels lay on average 0.57 eV higher in r²SCAN than in the RPA with G₀W₀'s edge, and 0.40 higher in HSE06 (19 and 14% of G₀W₀'s gap). DD-PBE0's and HISS's differed from the RPA's by 2 and 5% of it (root mean squares), though their gaps are 17% wider. Those tests were made before starts that rearrange the film were added at −1. With about twice the starts, that form's energy then stayed within 0.05 eV at 11 of 16 sites, fell at two, by up to 0.7 eV (about half of r²SCAN's gap), and rose at three, by up to 0.5. In cells eight times as large, 20 forms with two electrons trapped beside one H were relaxed again too. Five of the nine whose filled level lay over r²SCAN's conduction edge or within 0.3 eV of it gave them to the band, but none of 11 deeper ones. With their electrons kept, their levels moved by 0.05 eV (root mean square; 3% of r²SCAN's gap). ", "lab_check": "We found no measured thermodynamic level or formation energy of this defect in an amorphous film, so those and their trends with composition are unchecked. In crystalline ZnO, r²SCAN makes H on an O site a shallow donor, as is observed. Five of hydrogen's harmonic wavenumbers in crystalline ZnO and In₂O₃ were 5.3% from measured ones in r²SCAN (root mean square, with the stretches' anharmonicity taken out), which just misses our bar of 5%. This defect's two were 8% low and 5% high. HSE06's gap of amorphous InGaZnO₄ is 21% under measured ones, and DD-PBE0's and HISS's are 8 to 9% over.", "cell": {"atoms": "Ga72 O108", "side_Å": 12.87, "film's_density_g/cm³": 5.26}, "site": "cell 5, site 112 (Ga3), an O that was chosen at random, apart from its cell's others", "that_O_in_the_perfect_film": {"its_metals_(and_how_many_O_each_has)": "Ga at 1.82 Å (4 O), Ga at 1.87 Å (5 O), Ga at 2.16 Å (5 O)", "Bader_charge_e": -1.32, "electron's_potential_energy_over_the_mean_at_O_eV": -0.09, "atoms_within_3.5_Å_xyz": "O 0.00 0.00 0.00; Ga -1.62 -0.49 0.69; Ga 1.12 1.49 -0.06; Ga -0.77 -0.17 -2.01; O -0.12 1.62 -1.93; O -2.30 -0.78 -1.01; O 0.70 -1.25 -2.50; O 1.83 1.40 1.76; O -1.49 -2.18 1.31; O 0.34 3.16 0.23; O -2.73 0.33 1.87; Ga -1.21 2.98 -0.93; Ga 0.04 -3.17 1.22; O 2.79 1.86 -0.83"}, "cell's_gap_eV": {"r²SCAN": 2.28, "HSE06": 3.43, "DD-PBE0": 4.73, "HISS": 4.48, "HSE06, relaxed": 3.5}, "calculated_static_permittivity_in_the_correction": 11.1, "charges": [{"charge": "+1", "starting_structures": "26", "hydrogen_is": "H on metal", "hydrogen": [{"nearest_O_Å": 2.457, "its_metals": "Ga at 1.54 Å (3 O)", "Bader_charge_e": -0.38}], "from_the_chosen_site_Å": 1.05, "film's_change": {"furthest_move": "O by 0.86 Å", "move_over_0.5_Å": "2 O", "bonds_broken": "1 Ga–O", "bonds_made": "2 Ga–O"}, "atoms_within_3.5_Å_xyz": "H 0.00 0.00 0.00; Ga -1.42 -0.51 -0.30; Ga 1.36 1.71 -1.12; O 1.91 1.41 0.65; O -0.06 1.25 -2.23; O -1.43 -2.27 0.17; O -2.71 0.25 0.78; O -2.08 -0.74 -2.03; Ga -1.96 1.07 2.28; Ga 0.11 -3.26 0.18; O -0.89 2.50 1.91; Ga 1.00 2.60 1.82; O -1.11 -0.30 3.12; O 0.47 3.29 -0.73; Ga -0.77 -0.18 -3.31; O 3.15 -1.28 0.69", "H's_wavenumbers_cm⁻¹": [2011, 735, 540], "formation_energy_eV": {"r²SCAN": 3.66, "HSE06": 3.7, "DD-PBE0": 4.23, "HISS": 4.2, "HSE06, relaxed": 3.74}, "of_which_the_images'_correction_in_r²SCAN_eV": 0.11, "to_add_for_a_free_energy_eV": {"for its O, against 0.2 bar of O₂": {"100 °C": -0.39}, "for its H, against 0.05 bar of H₂": {"100 °C": 0.32}, "note": "Those two gases can't be in equilibrium together. In H₂, water sets a far lower potential for O, which wasn't calculated."}}, {"charge": "0", "starting_structures": "12, of which 2 trapped their charge elsewhere in the film and 2 gave electrons to the conduction band", "hydrogen_is": "H on metal", "hydrogen": [{"nearest_O_Å": 2.609, "its_metals": "Ga at 1.55 Å (4 O)", "Bader_charge_e": -0.39}], "trapped_electrons": {"of_the_highest_filled_level": "Ga with 3 O has 42% (and gains 0.61 e)"}, "from_the_chosen_site_Å": 0.92, "film's_change": {"furthest_move": "Ga by 0.33 Å"}, "trapped_electrons'_Kohn–Sham_level_eV": {"r²SCAN": -0.9, "HSE06": -1.52, "DD-PBE0": -2.67, "HISS": -2.21, "HSE06, relaxed": -1.53}, "formation_energy_eV": {"r²SCAN": 4.56, "HSE06": 4.45, "DD-PBE0": 4.48, "HISS": 4.62, "HSE06, relaxed": 4.45}}, {"charge": "−1", "starting_structures": "114, of which 8 gave electrons to the conduction band, 9 went to another place or bonding and 13 trapped their charge elsewhere in the film", "hydrogen_is": "H on metal", "hydrogen": [{"nearest_O_Å": 2.47, "its_metals": "Ga at 1.61 Å (2 O), Ga at 2.06 Å (4 O)", "Bader_charge_e": -0.45}], "trapped_electrons": {"in_a_bond_whose_level_is_mixed_with_r²SCAN's_highest_valence_state,_or_lies_under_it": "Ga with 2 O (and gains 0.76 e), Ga with 3 O (and gains 0.65 e)", "closest_of_those_metals": "Ga–Ga at 2.47 Å, against 3.20 in the perfect film"}, "from_the_chosen_site_Å": 0.84, "film's_change": {"furthest_move": "O by 3.51 Å", "move_over_0.5_Å": "1 O and 1 Ga", "bonds_broken": "4 Ga–O", "bonds_made": "4 Ga–O"}, "atoms_within_3.5_Å_xyz": "H 0.00 0.00 0.00; Ga -0.95 -1.29 0.17; Ga 1.50 1.23 -0.68; O 0.37 1.15 -2.16; O 2.12 0.90 1.12; O -2.31 -0.56 1.30; Ga -0.90 2.37 -1.33; O 0.64 2.79 -0.12; O -1.94 -1.57 -1.42; O -0.67 1.97 2.41; Ga -1.66 0.47 2.73; Ga 1.22 2.06 2.32; O -2.08 2.65 0.12; O -2.44 1.27 -1.98; Ga 0.33 -3.35 0.61", "H's_wavenumbers_cm⁻¹": [1711, 713, 613], "trapped_electrons'_Kohn–Sham_level_eV": {"HSE06": -2.91, "DD-PBE0": -4.09, "HISS": -3.68, "HSE06, relaxed": -2.9}, "formation_energy_eV": {"r²SCAN": 4.15, "HSE06": 3.79, "DD-PBE0": 3.33, "HISS": 3.71, "HSE06, relaxed": 3.76}, "of_which_the_images'_correction_in_r²SCAN_eV": 0.12, "to_add_for_a_free_energy_eV": {"for its O, against 0.2 bar of O₂": {"100 °C": -0.39}, "for its H, against 0.05 bar of H₂": {"100 °C": 0.3}, "note": "Those two gases can't be in equilibrium together. In H₂, water sets a far lower potential for O, which wasn't calculated."}}], "level_(+1/−1)_from_the_conduction_edge_eV": {"r²SCAN": 0.25, "HSE06": 0.04, "DD-PBE0": -0.45, "HISS": -0.24, "HSE06, relaxed": 0.01}, "stable_charge_at_the_conduction_edge,_before_any_hop": {"r²SCAN": "+1", "HSE06": "+1", "DD-PBE0": "−1", "HISS": "−1", "HSE06, relaxed": "+1"}, "those_methods_agree_on_it": false, "formation_energy_of_this_site's_vacancy_with_no_H,_before_any_settling_elsewhere,_by_charge_eV": {"+2": {"r²SCAN": 4.77, "HSE06": 5.02, "DD-PBE0": 6.11, "HISS": 6.0, "HSE06, relaxed": 5.08}, "0": {"r²SCAN": 3.89, "HSE06": 3.69, "DD-PBE0": 3.77, "HISS": 4.01, "HSE06, relaxed": 3.69}}, "energy_of_filling_it_from_H₂,_for_each_H,_with_electrons_at_the_conduction_edge_eV": {"from charge 0 to +1": {"r²SCAN": -0.23, "HSE06": 0.01, "DD-PBE0": 0.46, "HISS": 0.19, "HSE06, relaxed": 0.05}, "from charge +2 to +1": {"r²SCAN": -1.11, "HSE06": -1.31, "DD-PBE0": -1.88, "HISS": -1.8, "HSE06, relaxed": -1.35}}, "notes": ["At charge −1, the film doesn't go back once the defect is undone, but in r²SCAN stays 0.44 eV over where it began."], "note_on_the_runs": "A run of rough relaxations has up to four, with the time of all and the steps of the longest.", "run_times": ["rough r²SCAN relaxations of a search, in our DFT code, 18 runs (180 atoms): 56 to 444 s each on 8 vCPUs (AMD EPYC).", "relaxations with a learned potential, and not DFT, 3 runs (180 atoms): 5 to 9 s each on one shared H100.", "rough r²SCAN relaxations of a search, in our DFT code, 57 runs (180 atoms): 151 to 4,762 s each on 4 vCPUs (AMD EPYC, AMD EPYC 9755, Intel Xeon).", "r²SCAN relaxation and single point, in our DFT code, 5 runs (180 atoms): 147 to 362 s each on 8 vCPUs (AMD EPYC, AMD EPYC 9755, Intel Xeon).", "single points in HSE06, DD-PBE0, HISS, with the search for lower states, in our DFT code, 2 runs (180 atoms): 37 to 60 s each on one H100.", "HSE06 relaxation and single point, in our DFT code, 2 runs (180 atoms): 29 to 35 s each on one H100.", "single points in HSE06, DD-PBE0, HISS, with the search for lower states, in our DFT code, 3 runs (180 atoms): 40 to 73 s each on one H200.", "HSE06 relaxation and single point, in our DFT code, 3 runs (180 atoms): 24 to 52 s each on one H200.", "r²SCAN force constants by finite differences, in our DFT code, 3 runs (180 atoms): 269 to 364 s each on 8 vCPUs (AMD EPYC, AMD EPYC 9755).", "the molecule O₂ in each method, in our DFT code (2 atoms): 46 s on one H200.", "the molecule H₂ in each method, in our DFT code (2 atoms): 47 s on one H200.", "r²SCAN relaxation and single point, in our DFT code (180 atoms): 20 s on one H200.", "single points in r²SCAN, HSE06, DD-PBE0, HISS, with the search for lower states, in our DFT code (180 atoms): 137 s on one H200.", "single points in HSE06, with the search for lower states, in our DFT code (180 atoms): 42 s on one H200."]}